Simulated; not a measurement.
{"formula": "SrAu6Zn3", "space_group": "P2_1/c", "property": "Bader charges", "method": {"name": "r²SCAN, with Bader's analysis of the density", "program": "our DFT code", "known_error": "In our tests on over 100 crystals, our DFT code's and VASP's mean charges of an element differed by 0.01 e in the median, and by about 0.3 e at most, in perchlorates, where our DFT code's match a calculation with all the electrons."}, "notes": ["A Bader charge is not an oxidation state: in a salt it's usually smaller, and in an alloy it also counts how the atoms share the space.", "Our own script averages the atoms' charges, and gives any maximum of the density on a bond between two like atoms of a non-metal or metalloid to those atoms.", "Electrons between the atoms, as in an electride, count as an atom's unless the density has a maximum there.", "The values leave out spin–orbit coupling."], "values": {"mean_charges_e": {"Sr": 1.46, "Au": -0.5, "Zn": 0.51}, "mean_basin_volumes_Å3": {"Sr": 17.7, "Au": 22.1, "Zn": 12.9}}, "structure": {"cell": {"a": 7.007, "b": 7.108, "c": 8.8, "beta": 120.25}, "sites": [["Sr", "2a", 0, 0, 0], ["Au", "4e", 0.1375, 0.0411, 0.6836], ["Au", "4e", 0.2567, 0.6955, 0.8819], ["Au", "4e", 0.4689, 0.18, 0.2483], ["Zn", "2b", 0.5, 0, 0], ["Zn", "4e", 0.2637, 0.1593, 0.433]], "relaxed_in": "r²SCAN", "starting_structure": "a calculated one from the Alexandria database"}, "ground_state": {"method": "r²SCAN", "program": "our DFT code", "energy_above_hull_meV_per_atom": 53, "magnetic_order": "none"}, "run_times": {"this_property": ["Our DFT code, r²SCAN single point with Bader charges (20 atoms, 252 k-points): 74 s on 16 vCPUs (Intel Xeon)."]}}